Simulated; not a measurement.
{"formula": "Mg2Rh5AgB2", "space_group": "P4/mbm", "property": "relaxed structure and formation energy", "method": {"name": "r²SCAN", "program": "dft", "known_error": "On alloys and other crystals with few anions or none in our tests, it missed measured formation enthalpies by 0.05 eV per atom and volumes by 1.5% on average. Its competing phases and elements may have used any of our builds. Put on one zero, their energies agreed within 0.13 meV per atom in nine of ten, but about one magnetic run in fifty ended in another state."}, "notes": ["A learned potential took the relaxation's first steps, and DFT finished it. No distortion of lower symmetry was looked for, except any that an order of spins or orbitals brings, so the crystal may be unstable against one.", "The hull is built from a list of measured and predicted phases of these elements, in the same method. Most of those were relaxed by a learned potential and then loosely by DFT, which in a few left the potential's cell as it was.", "In our tests the cohesive energies of 22 transition metals missed by 0.4 eV per atom on average, and a compound carries its elements' errors in proportion.", "The states at the Fermi level are averaged over about 0.1 eV.", "A label such as Rh1 counts that element's sites, in the structure's order.", "The formation energy is relative to hcp Mg, fcc Rh, fcc Ag and α-rhombohedral B.", "Our list of phases has no other structure of this formula, so none was compared."], "structure": {"cell": {"a": 9.547, "c": 2.921}, "sites": [["Mg", "4g", 0.1778, 0.6778, 0], ["Rh", "2c", 0, 0.5, 0.5], ["Rh", "8j", 0.0705, 0.2256, 0.5], ["Ag", "2a", 0, 0, 0], ["B", "4g", 0.3752, 0.8752, 0]], "relaxed_in": "r²SCAN", "before_relaxation": {"source": "a calculated one from the Alexandria database", "space_group": "P4/mbm", "cell": {"a": 9.643, "c": 2.943}, "sites": [["Mg", "4g", 0.1779, 0.6779, 0], ["Rh", "2c", 0, 0.5, 0.5], ["Rh", "8j", 0.0705, 0.226, 0.5], ["Ag", "2a", 0, 0, 0], ["B", "4g", 0.3754, 0.8754, 0]]}}, "values": {"formation_energy_eV_per_atom": -0.441, "energy_above_hull_meV_per_atom": 21, "cohesive_energy_eV_per_atom": 5.03, "band_gap_eV": 0.0, "states_at_fermi_level_per_eV_per_atom": 0.38, "unenhanced_sommerfeld_coefficient_mJ_per_K2_per_mol_of_atoms": 0.89, "density_g_per_cm3": 8.64, "volume_Å3_per_atom": 13.31, "magnetic_order": "none", "dimensions_of_bonding": 3, "is_polar": false, "nearest_neighbours_Å": {"Rh–B": 2.11, "Mg–B": 2.66, "Rh–Ag": 2.69}, "neighbours": {"Mg": "3 B (1 at 2.66 and 2 at 2.93 Å), 10 Rh (2 at 2.81, 4 at 2.85 and 4 at 2.93 Å) and 2 Mg at 2.92 Å", "Rh1": "4 B at 2.23 Å, 6 Rh (4 at 2.70 and 2 at 2.92 Å) and 4 Mg at 2.81 Å", "Rh2": "2 B at 2.11 Å (88° apart), 2 Ag at 2.69 Å, 4 Rh (1 at 2.70, 1 at 2.75 and 2 at 2.92 Å) and 4 Mg (2 at 2.85 and 2 at 2.93 Å)", "Ag": "8 Rh at 2.69 Å and 2 Ag at 2.92 Å", "B": "6 Rh (4 at 2.11 and 2 at 2.23 Å) and 3 Mg (1 at 2.66 and 2 at 2.93 Å)"}, "shortest_distances_of_other_pairs_Å": {"Mg–Ag": 3.51}, "lowest_mixture_of_other_formulas": [{"formula": "Mg2Rh5B3", "space_group": "P4/mbm", "share_of_atoms": 0.4, "formation_energy_eV_per_atom": -0.557, "structure_is_by_analogy": true}, {"formula": "Mg3Rh5B2", "space_group": "P4/mbm", "share_of_atoms": 0.4, "formation_energy_eV_per_atom": -0.598, "structure_is_from": "the Materials Project"}, {"formula": "Ag", "share_of_atoms": 0.1}, {"formula": "Rh", "share_of_atoms": 0.1}], "energy_above_that_mixture_meV_per_atom": 21}, "notes_on_the_results": {"notes": ["No lower state came from starting with parallel spins."]}, "run_times": {"relaxation_and_ground_state": ["The learned potential PET-MAD, first guess at the structure, which DFT may not use (20 atoms): 10 s on 4 vCPUs (AMD EPYC).", "r²SCAN single point, 4 runs (20 atoms): from 15 s (126 k-points, light settings) to 62 s (126 k-points, spin-polarised, light settings) on 4 vCPUs (Intel Xeon), summing to 2.4 min.", "r²SCAN single point (20 atoms, 324 k-points): 28 s on 16 vCPUs (Intel Xeon).", "r²SCAN relaxation, 2 runs (20 atoms): 19 s (144 k-points, 6 steps) and 22 s (324 k-points, 4 steps) on 16 vCPUs (Intel Xeon).", "r²SCAN single point with band energies (20 atoms, 162 k-points, bands at 114 k-points): 28 s on 16 vCPUs (Intel Xeon).", "Together these used 36 vCPU-minutes."]}}